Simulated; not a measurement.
{"formula": "C12H15N7O2", "space_group": "P2_1/m", "property": "band gap", "method": {"name": "HSE06, without phonons or spin–orbit coupling, but for the values that name the coupling", "program": "dft", "known_error": "In our tests on crystals of molecules or rare-gas atoms, HSE06's gap was 2 to 4.6 eV narrower than our G₀W₀'s and 3.8 narrower than one measured band gap, though 0.3 above one edge of absorption."}, "notes": ["HSE06's band edges were sought on its k-mesh, at points where the ground state's bands lie at or near their edges, and where its own levels pointed to a narrower gap. So a place that symmetry doesn't fix is usually taken from those bands, and is only rough.", "Coordinates of k are in the reciprocal axes of the conventional cell."], "structure": {"cell": {"a": 8.183, "b": 6.152, "c": 12.75, "beta": 106.52}, "sites": [["C", "2e", 0.0231, 0.25, 0.3505], ["C", "2e", 0.0778, 0.25, 0.8432], ["C", "2e", 0.113, 0.25, 0.461], ["C", "2e", 0.2524, 0.25, 0.0289], ["C", "2e", 0.2866, 0.25, 0.3579], ["C", "2e", 0.391, 0.25, 0.8845], ["C", "2e", 0.4255, 0.25, 0.5616], ["C", "2e", 0.7565, 0.25, 0.7933], ["C", "2e", 0.8435, 0.25, 0.3248], ["C", "2e", 0.878, 0.25, 0.511], ["C", "2e", 0.9303, 0.25, 0.8718], ["C", "2e", 0.9411, 0.25, 0.9863], ["H", "2e", 0.0798, 0.25, 0.7583], ["H", "2e", 0.114, 0.25, 0.1406], ["H", "2e", 0.3544, 0.25, 0.7955], ["H", "2e", 0.4066, 0.25, 0.3378], ["H", "2e", 0.5415, 0.25, 0.5358], ["H", "2e", 0.6145, 0.25, 0.2067], ["H", "2e", 0.7635, 0.25, 0.7094], ["H", "2e", 0.7906, 0.25, 0.1567], ["H", "2e", 0.8147, 0.25, 0.5753], ["H", "4f", 0.3151, 0.6068, 0.1943], ["H", "4f", 0.4209, 0.1049, 0.61], ["H", "4f", 0.4664, 0.1058, 0.9156], ["O", "2e", 0.3924, 0.25, 0.0979], ["O", "2e", 0.8153, 0.25, 0.022], ["N", "2e", 0.0474, 0.25, 0.5458], ["N", "2e", 0.1034, 0.25, 0.0572], ["N", "2e", 0.1342, 0.25, 0.287], ["N", "2e", 0.2349, 0.25, 0.9183], ["N", "2e", 0.2819, 0.25, 0.4642], ["N", "2e", 0.7427, 0.25, 0.2226], ["N", "2e", 0.7738, 0.25, 0.4092]], "relaxed_in": "r²SCAN+rVV10", "starting_structure": "a measured one from the Crystallography Open Database"}, "values": {"band_gap_eV": 4.08, "gap_type": "indirect", "valence_top_at": "zone-boundary point k = (0.5, 0, −0.5)", "conduction_bottom_at": "near k = (0, 0.33, 0.49)", "least_direct_gap_eV": 4.16, "least_direct_gap_at": "zone-boundary point k = (0.5, 0, −0.5)", "band_gap_with_spin_orbit_eV": 4.08}, "ground_state": {"method": "r²SCAN+rVV10", "program": "dft", "energy_above_hull_meV_per_atom": 138, "band_gap_eV": 3.29, "magnetic_order": "none"}, "notes_on_the_results": {"notes": ["Spin–orbit coupling doesn't change the gap in r²SCAN on this structure, and so is taken not to change HSE06's."]}, "run_times": {"this_property": ["HSE06 single point with band energies (72 atoms, 12 k-points, bands at 7 k-points): 23 s on 16 vCPUs (AMD EPYC).", "r²SCAN single point, 2 runs (72 atoms): 4 s (18 k-points) and 27 s (72 k-points) on 16 vCPUs.", "r²SCAN single point with band energies, 3 runs (72 atoms, 18 k-points): from 6 s (bands at 15 k-points) to 49 s (bands at 55 k-points) on 16 vCPUs, summing to 63 s.", "r²SCAN+SOC single point with band energies (72 atoms, 18 k-points, with a search for the band edges over many further k-points): 45 s on 16 vCPUs (Intel Xeon).", "Together these used 43 vCPU-minutes.", "Of these, the runs added for a study of the band edges with spin–orbit coupling (methods run: r²SCAN, r²SCAN+SOC) used 37 vCPU-minutes.", "A calculation may also rest on runs that weren't added for it."]}}